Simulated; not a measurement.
{"formula": "TlPuTeO6", "space_group": "C2/m", "property": "band gap", "method": {"name": "HSE06, without phonons or spin–orbit coupling", "program": "dft", "known_error": "We have no test on such magnets, and in our tests on four magnetic dioxides of actinides HSE06 missed the measured gap by 0.3 eV on average."}, "notes": ["Whether the gap is direct is judged in the zone of the magnetic cell, which is twice as large as the crystal's primitive cell and folds its bands.", "Spin–orbit coupling, which is left out, splits a partly filled f shell, and may change this gap markedly.", "The remaining notes are on the crystal's structure and ground state.", "A partly filled 5f shell has several states in r²SCAN, and a calculation can end in one that is up to 0.1 eV per atom above the lowest, with another gap and another ranking of the magnetic orders. An order of the 5f electrons can distort a crystal far more here than it really does: in our tests it strained a cubic one by 3.5%.", "r²SCAN puts the filled 5f levels of plutonium too high and the empty ones too low, so the real gap may be much wider than r²SCAN's, as it was by 1.5 to 2 eV in our tests of three dioxides.", "r²SCAN can choose the wrong magnetic order, or give one to a crystal that really has none."], "caution": "The crystal's structure or ground state is in some doubt; see the notes after the results.", "structure": {"cell": {"a": 13.021, "b": 7.739, "c": 7.37, "beta": 124.35}, "sites": [["Tl", "4i", 0.3233, 0, 0.5361], ["Pu", "4e", 0.25, 0.25, 0], ["Te", "2a", 0, 0, 0], ["Te", "2c", 0, 0, 0.5], ["O", "4i", 0.06, 0, 0.3095], ["O", "4i", 0.3195, 0, 0.0804], ["O", "8j", 0.1215, 0.1758, 0.6633], ["O", "8j", 0.1207, 0.1767, 0.0779]], "relaxed_in": "r²SCAN", "starting_structure": "a calculated one from the Alexandria database"}, "values": {"band_gap_eV": 2.17, "gap_type": "indirect", "least_direct_gap_eV": 2.29, "band_gap_with_spin_orbit_eV": null}, "ground_state": {"method": "r²SCAN", "program": "dft", "energy_above_hull_meV_per_atom": 70, "band_gap_eV": 0.72, "band_gap_with_spin_orbit_eV": 0.8, "magnetic_order": "antiferromagnetic"}, "notes_on_the_results": {"notes": ["HSE06 with spin–orbit coupling isn't set up here for magnets. The change that the coupling makes in r²SCAN would leave a gap of 2.25 eV, but what it does to this partly filled shell there needn't hold in HSE06.", "The remaining notes are on the crystal's structure and ground state.", "The crystal's relaxation began in space group Imma with 18 atoms in the primitive cell, and didn't keep that symmetry.", "The ground state's moments on plutonium are the spins alone, without the orbital moments that spin–orbit coupling brings. The real moments on plutonium, and their order, may be quite different, or they may vanish.", "The ground state's band edges weren't searched for again with spin–orbit coupling, so its gap with that may be too wide."]}, "run_times": {"this_property": ["HSE06 single point with band energies (36 atoms, 15 k-points, bands at 6 k-points, spin-polarised): 35 min on 32 vCPUs (Intel Xeon).", "PBEsol+U single point, 2 runs (36 atoms, 4 k-points, spin-polarised): 35 to 86 s each on 4 vCPUs (Intel Xeon).", "PBEsol+U search for the lowest filling of the orbitals (36 atoms, 4 k-points, spin-polarised, light settings): 4.1 min on 4 vCPUs (Intel Xeon).", "HSE06 single point with band energies, with its SCF unconverged, 2 runs (36 atoms, 15 k-points, bands at 6 k-points, spin-polarised): 4.3 to 8.1 min each on 32 vCPUs (Intel Xeon).", "Together these used 26 vCPU-hours."]}}